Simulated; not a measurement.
{"formula": "Ag2ZnSnTe2S2", "space_group": "Fmm2", "property": "surface energy and work function", "of": {"face": "(0 0 1)", "terminations": ["half a plane of Ag, with 2 S at 1.31 Å beneath it as cut", "half a plane of Ag, with 2 Te at 1.93 Å beneath it as cut"]}, "method": {"name": "r²SCAN+rVV10 on a slab", "program": "dft", "known_error": "In our r²SCAN tests, work functions were 0.2 eV too low on average and up to 0.7 (37 faces of 16 crystals), and five elements' mean surface energies within 21% of measurement; compounds' are untested."}, "notes": ["The surface stress is rough: in our test on one face of a metal, it went from 0.8 to 1.9 N/m with the mesh and the thickness.", "The cut leaves half of one plane on each side, and a face that ends in a whole plane can have very different values.", "The cut breaks 5.8 Ag–S (2.51 Å) and 5.8 Ag–Te (2.79 Å) bonds per nm², for the two new faces together.", "The slab's two sides differ, so its energy and stress are their means, and any pair of numbers is in the order of the terminations.", "The slab is bare and stoichiometric. A learned potential (PET-OMat) chose its cut and starting positions, from which r²SCAN+rVV10 relaxed it, with its middle held. A reconstruction may have been missed, and no other thickness was tried.", "The values leave out spin–orbit coupling.", "The remaining notes are on the crystal's structure and ground state.", "r²SCAN+rVV10 puts Cu's and Ag's filled d levels too high, so such a compound's gap is typically 0.6 to 1.1 eV too narrow, and can close."], "caution": "Some of these results are doubtful; see the notes after them.", "structure": {"cell": {"a": 8.039, "b": 8.58, "c": 12.425}, "sites": [["Ag", "8b", 0.25, 0.25, 0], ["Zn", "4a", 0, 0, 0.2076], ["Sn", "4a", 0, 0, 0.7222], ["Te", "8c", 0, 0.2347, 0.3451], ["S", "8d", 0.2492, 0, 0.1051]], "relaxed_in": "r²SCAN+rVV10", "starting_structure": "a calculated one from the Open Quantum Materials Database", "slab": {"atoms": 24, "thickness_A": 18.6, "surface_cell": {"a": 5.88, "b": 5.88, "gamma": 93.7}}}, "values": {"mean_surface_energy_J_per_m2": 0.48, "work_function_eV": [4.81, 3.86], "mean_tensile_surface_stress_averaged_over_directions_N_per_m": -0.4, "outer_atoms_move_out_from_slab_middle_A": [{"Ag": -0.98}, {"Ag": -1.01}]}, "ground_state": {"method": "r²SCAN+rVV10", "program": "dft", "energy_above_hull_meV_per_atom": 114, "magnetic_order": "none"}, "notes_on_the_results": {"notes": ["Relaxing moves Ag atoms by up to 1.0 Å, so the values are of a face that has rearranged, and may no longer end as it was cut.", "Another cut of this face gives 0.51 J/m², as the mean of its two sides."]}, "run_times": {"this_property": ["The learned potential PET-OMat, first guess at the structure, which DFT may not use (8 atoms): 7 s on 4 vCPUs (Intel Xeon).", "The learned potential PET-OMat, screening and relaxations of candidate slabs, 3 runs (at most 112 atoms): from 75 s (1 face) to 6.3 min (13 faces) on 16 vCPUs (AMD EPYC), summing to 9.3 min.", "r²SCAN+rVV10 relaxation in a fixed cell, 5 runs (cell with vacuum): from 50 s (24 atoms, 25 k-points, 6 steps) to 6.0 min (48 atoms, 28 k-points, 10 steps) on 16 vCPUs (AMD EPYC), summing to 14 min.", "r²SCAN+rVV10 single point, 4 runs: from 73 s (8 atoms, 1,100 k-points) to 3.1 min (8 atoms, 1,040 k-points) on 4 vCPUs, summing to 7.5 min.", "r²SCAN+rVV10 single point, 6 runs: from 73 s (24 atoms, 100 k-points, cell with vacuum) to 3.0 min (48 atoms, 50 k-points, cell with vacuum) on 16 vCPUs (AMD EPYC), summing to 12 min.", "r²SCAN+rVV10 single point with band energies, 2 runs (cell with vacuum): 2.1 min (24 atoms, 80 k-points, bands at 29 k-points) and 4.1 min (48 atoms, 40 k-points, bands at 22 k-points) on 16 vCPUs (AMD EPYC).", "Together these used 12 vCPU-hours.", "These runs were for 5 cuts of its faces together."]}}